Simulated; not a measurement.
{"formula": "Al4CON2", "space_group": "I-42m", "property": "spin–orbit splittings at the band edges", "method": {"name": "r²SCAN with spin–orbit coupling", "program": "dft", "known_error": "In our tests on 11 semiconductors with no atom heavier than tellurium, r²SCAN's split-off energies were typically 5% under the measured ones (in Carrier and Wei, arXiv:cond-mat/0403409), while its gaps are usually too narrow, and its spin splittings have had only one test against measurement (Sakano et al., arXiv:1205.3005)."}, "notes": ["The bands, and so the gap, were made self-consistent with spin–orbit coupling, with no atom moved.", "Coordinates of k are in the reciprocal axes of the conventional cell.", "The remaining notes are on the crystal's structure and ground state.", "The gap in r²SCAN is typically 20 to 30% too narrow, by our tests."], "values": {"r²SCAN_gap_without_the_coupling_eV": 2.48, "r²SCAN_gap_with_the_coupling_eV": 2.48, "valence_top_at": "zone-boundary point k = (0.5, 0.5, 0)", "conduction_bottom_at": "zone-boundary point k = (0, 0, 1)", "valence_spin_splitting_meV": 0, "valence_spin_splitting_coefficient_α_eV_Å": "under 0.05", "conduction_spin_splitting_meV": 0, "conduction_spin_splitting_coefficient_α_eV_Å": "under 0.05"}, "structure": {"cell": {"a": 4.391, "c": 8.96}, "sites": [["Al", "8i", 0.2441, 0.2441, 0.1277], ["C", "2a", 0, 0, 0], ["O", "2b", 0, 0, 0.5], ["N", "4d", 0, 0.5, 0.25]], "relaxed_in": "r²SCAN", "starting_structure": "a calculated one from the Alexandria database"}, "ground_state": {"method": "r²SCAN", "program": "dft", "energy_above_hull_meV_per_atom": 72, "magnetic_order": "none"}, "notes_on_the_results": {"notes": ["Without the coupling, neither edge is a threefold level that lies clear of the other bands, so no split-off energy is given.", "Spins at the valence edge: the band's two branches lie within 1 meV of each other. Near the zone-boundary point k = (0.5, 0.5, 0) they have no splitting that is linear in k, or one with a coefficient under 0.05 eV Å.", "Spins at the conduction edge: the band's two branches lie within 1 meV of each other. Near the zone-boundary point k = (0, 0, 1) they have no splitting that is linear in k, or one with a coefficient under 0.05 eV Å."]}, "run_times": {"this_property": ["r²SCAN+SOC single point with band energies (8 atoms, 128 k-points, with a search for the band edges over many further k-points): 8 s on 16 vCPUs (AMD EPYC)."]}}